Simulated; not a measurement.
{"formula": "SrNi3(CO3)4", "space_group": "R32", "property": "phonon spectrum", "method": {"name": "harmonic phonons by finite displacements in r²SCAN+U", "program": "The DFT code for the forces and phonopy 4.13 for the interpolation, with our own scripts for the force constants and sums", "known_error": "In our tests of r²SCAN on magnetic insulators, mostly with a U, the highest optical frequency at Γ, without any longitudinal shift, was typically 1% from the measured one and at worst 35% (17 crystals), and the entropy, which lacks the spins' part, up to 22% too low (4)."}, "notes": ["The force constants are from frozen waves at 6 distinct wavevectors, on a superlattice that is at least 12 Å across.", "Its magnetic state has less symmetry than its space group, as has any distortion that comes with it, which can split modes, and where it makes two kinds of one named point, the softer is listed.", "The LO–TO splitting is from Born charges and ε∞ found by perturbation theory with PBEsol+U, on the crystal as relaxed in PBEsol+U, with a U of 6.2 eV on Ni, so the longitudinal modes and the highest frequency are less sure than the rest.", "The optical frequencies at Γ are without the shift of the longitudinal modes.", "The sums over the modes are given whether or not the crystal survives to each temperature, and leave out anharmonicity, thermal expansion and the spins' part.", "The forces are those of its calculated ferrimagnetic order at 0 K.", "An instability between the calculated wavevectors could be missed, as could a weak one to a uniform strain.", "The Debye temperature is that of a Debye spectrum with the same mean frequency, and can lie far from the usual one, which rests on the sound waves.", "The dispersion's lines are in the reciprocal axes of the conventional cell, and run from Γ up to the wave that doubles the primitive cell. A point with * is interpolated, which is least sure for the lowest branches, and can make a real mode imaginary. At ζ = 0 the longitudinal modes have their shift for that direction. The moments make some equivalent directions unlike. Each line is only one of those, and its indices don't say which.", "Wavevectors q are in the reciprocal axes of the conventional cell. After ≡ comes the shortest equivalent one.", "The remaining notes are on the crystal's structure and ground state.", "In our tests on oxides of divalent Mn or Ni, the gap in r²SCAN with a U was mostly too narrow, by up to 1.8 eV.", "r²SCAN+U can choose the wrong magnetic order, or give one to a crystal that really has none."], "caution": "The crystal's structure or ground state is in some doubt; see the notes after the results.", "values": {"has_imaginary_modes": false, "highest_frequency_cm-1": 1608, "optical_frequencies_at_gamma_cm-1": [27, 84, 84, 141, 141, 147, 154, 161, 161, 164, 183, 201, 201, 212, 212, 215, 231, 231, 251, 271, 272, 303, 312, 313, 326, 338, 338, 350, 362, 362, 373, 374, 400, 694, 694, 712, 712, 714, 730, 744, 744, 836, 853, 853, 864, 1091, 1109, 1109, 1121, 1390, 1390, 1405, 1406, 1416, 1504, 1525, 1525], "highest_longitudinal_frequency_at_gamma_cm-1": 1608, "frequencies_at_zone_boundary_cm-1": {"q = (1/2, 0, 1/2)": [43, 75, 92, 97, 106, 123, 144, 148, 158, 163, 170, 180, 183, 183, 196, 207, 213, 213, 229, 231, 239, 244, 264, 266, 296, 306, 310, 322, 326, 351, 353, 355, 361, 368, 388, 395, 696, 704, 706, 712, 713, 737, 742, 746, 844, 846, 857, 866, 1092, 1111, 1114, 1116, 1395, 1396, 1403, 1431, 1432, 1516, 1531, 1565], "q = (0, 1/2, 1) ≡ (1/2, 1/2, 0)": [60, 63, 105, 120, 129, 133, 140, 157, 158, 164, 179, 186, 187, 202, 204, 216, 220, 223, 224, 234, 239, 247, 255, 272, 286, 294, 313, 321, 330, 331, 341, 355, 362, 372, 372, 400, 702, 704, 706, 711, 715, 742, 742, 744, 837, 853, 856, 866, 1093, 1112, 1112, 1115, 1376, 1380, 1396, 1432, 1480, 1497, 1532, 1607], "q = (0, 0, 3/2) ≡ (0, 1, 1/2)": [100, 108, 108, 117, 117, 131, 131, 134, 172, 173, 179, 183, 189, 189, 216, 216, 229, 230, 240, 243, 258, 263, 263, 264, 281, 282, 298, 330, 331, 334, 340, 340, 342, 385, 385, 387, 701, 701, 705, 718, 718, 740, 745, 745, 843, 844, 859, 865, 1093, 1113, 1113, 1114, 1364, 1375, 1375, 1453, 1453, 1550, 1550, 1575]}, "dispersion_cm-1": {"(ζ, 0, 0)": {"ζ = 0": [0, 0, 0, 27, 84, 90, 141, 141, 147, 154, 161, 161, 164, 183, 201, 202, 212, 215, 220, 231, 239, 251, 271, 282, 303, 312, 313, 326, 338, 350, 361, 362, 362, 373, 400, 402, 694, 694, 712, 712, 714, 730, 744, 745, 836, 853, 854, 864, 1091, 1109, 1110, 1121, 1390, 1404, 1405, 1416, 1455, 1504, 1525, 1607], "ζ = 3/4*": [58, 80, 102, 118, 125, 127, 137, 149, 160, 166, 175, 189, 195, 201, 208, 210, 217, 222, 226, 238, 242, 247, 254, 264, 286, 295, 303, 327, 331, 334, 343, 355, 363, 365, 383, 401, 695, 703, 707, 713, 716, 739, 743, 746, 837, 853, 856, 866, 1093, 1111, 1113, 1115, 1377, 1380, 1389, 1441, 1464, 1501, 1551, 1594], "ζ = 3/2": [60, 63, 105, 120, 129, 133, 140, 157, 158, 164, 179, 186, 187, 202, 204, 216, 220, 223, 224, 234, 239, 247, 255, 272, 286, 294, 313, 321, 330, 331, 341, 355, 362, 372, 372, 400, 702, 704, 706, 711, 715, 742, 742, 744, 837, 853, 856, 866, 1093, 1112, 1112, 1115, 1376, 1380, 1396, 1432, 1480, 1497, 1532, 1607]}, "(ζ, ζ, 0)": {"ζ = 0": [0, 0, 0, 27, 84, 90, 141, 141, 147, 154, 161, 161, 164, 183, 201, 202, 212, 215, 220, 231, 239, 251, 271, 282, 303, 312, 313, 326, 338, 350, 361, 362, 362, 373, 400, 402, 694, 694, 712, 712, 714, 730, 744, 745, 836, 853, 854, 864, 1091, 1109, 1110, 1121, 1390, 1404, 1405, 1416, 1455, 1504, 1525, 1607], "ζ = 1/3*": [46, 64, 91, 110, 118, 131, 143, 151, 159, 164, 171, 176, 188, 195, 200, 210, 217, 222, 226, 237, 239, 245, 253, 270, 290, 299, 313, 324, 331, 338, 345, 361, 361, 371, 376, 401, 700, 703, 708, 709, 714, 739, 743, 744, 837, 853, 856, 865, 1093, 1111, 1112, 1117, 1383, 1383, 1397, 1428, 1474, 1499, 1531, 1607], "ζ = 1/2": [60, 63, 105, 120, 129, 133, 140, 157, 158, 164, 179, 186, 187, 202, 204, 216, 220, 223, 224, 234, 239, 247, 255, 272, 286, 294, 313, 321, 330, 331, 341, 355, 362, 372, 372, 400, 702, 704, 706, 711, 715, 742, 742, 744, 837, 853, 856, 866, 1093, 1112, 1112, 1115, 1376, 1380, 1396, 1432, 1480, 1497, 1532, 1607]}, "(0, 0, ζ)": {"ζ = 0": [0, 0, 0, 58, 84, 84, 141, 141, 147, 156, 161, 161, 183, 188, 201, 201, 212, 213, 224, 231, 231, 251, 271, 272, 304, 312, 313, 330, 338, 338, 362, 362, 373, 374, 396, 400, 694, 694, 712, 712, 714, 730, 744, 744, 846, 853, 853, 870, 1091, 1109, 1109, 1121, 1390, 1390, 1405, 1406, 1416, 1509, 1525, 1525], "ζ = 3/4*": [68, 84, 103, 112, 116, 137, 139, 148, 157, 157, 168, 171, 181, 204, 205, 207, 217, 219, 227, 234, 235, 243, 255, 264, 287, 295, 306, 323, 330, 336, 349, 357, 363, 374, 389, 399, 690, 703, 708, 714, 716, 737, 745, 745, 840, 854, 855, 869, 1093, 1110, 1112, 1117, 1378, 1390, 1390, 1431, 1456, 1496, 1552, 1571], "ζ = 3/2": [100, 108, 108, 117, 117, 131, 131, 134, 172, 173, 179, 183, 189, 189, 216, 216, 229, 230, 240, 243, 258, 263, 263, 264, 281, 282, 298, 330, 331, 334, 340, 340, 342, 385, 385, 387, 701, 701, 705, 718, 718, 740, 745, 745, 843, 844, 859, 865, 1093, 1113, 1113, 1114, 1364, 1375, 1375, 1453, 1453, 1550, 1550, 1575]}}, "density_of_states": {"bin_width_cm-1": 100, "percent_of_modes": [5, 19, 19, 17, 1, 0, 1, 12, 7, 0, 2, 5, 0, 4, 4, 4, 0]}, "mean_frequency_cm-1": 560, "mean_frequency_by_element_cm-1": {"Sr": 147, "Ni": 212, "C": 1013, "O": 531}, "debye_temperature_of_the_mean_frequency_K": 1075, "widest_gap_cm-1": 288, "branch_groups": [{"branches": 36, "range_cm-1": [0, 402], "kinetic_energy_percent": {"O": 60, "Ni": 25}}, {"branches": 5, "range_cm-1": [690, 718], "kinetic_energy_percent": {"O": 92}}, {"branches": 3, "range_cm-1": [730, 746], "kinetic_energy_percent": {"O": 90}}, {"branches": 4, "range_cm-1": [836, 870], "kinetic_energy_percent": {"C": 76, "O": 24}}, {"branches": 1, "range_cm-1": [1091, 1093], "kinetic_energy_percent": {"O": 100}}, {"branches": 3, "range_cm-1": [1108, 1121], "kinetic_energy_percent": {"O": 99}}, {"branches": 5, "range_cm-1": [1364, 1480], "kinetic_energy_percent": {"C": 72, "O": 28}}, {"branches": 3, "range_cm-1": [1496, 1608], "kinetic_energy_percent": {"C": 72, "O": 28}}], "zero_point_energy_meV_per_atom": 104.2, "vibrational_free_energy_meV_per_atom": {"50 K": 104, "100 K": 103, "200 K": 95, "298 K": 81, "600 K": 9, "1000 K": -136}, "vibrational_entropy_J_per_K_mol_atoms": {"50 K": 1.0, "100 K": 4.1, "200 K": 10.8, "298 K": 16.4, "600 K": 29.1, "1000 K": 40.3}, "isochoric_heat_capacity_J_per_K_mol_atoms": {"50 K": 2.3, "100 K": 6.9, "200 K": 12.4, "298 K": 15.5, "600 K": 20.6, "1000 K": 23.0}, "isochoric_specific_heat_at_298_K_J_per_g_K": 0.616, "mean_on_site_force_constant_N_per_m": {"Sr": 153, "Ni": 184, "C": 891, "O": 410}, "rms_displacement_along_one_axis_at_298_K_Å": {"Sr": 0.094, "Ni": 0.076, "C": 0.079, "O": 0.101}, "rms_displacement_along_one_axis_at_0_K_Å": {"Sr": 0.042, "Ni": 0.041, "C": 0.05, "O": 0.06}, "rms_displacement_by_axis_at_298_K_Å": {"Sr": {"c": 0.095, "perpendicular to c": 0.093}, "Ni": {"c": 0.082, "perpendicular to c": 0.073}, "C": {"c": 0.086, "perpendicular to c": 0.075}, "O": {"c": 0.115, "perpendicular to c": 0.093}}}, "structure": {"cell": {"a": 9.537, "c": 7.835}, "sites": [["Sr", "3a", 0, 0, 0], ["Ni", "9d", 0.5462, 0, 0], ["C", "3b", 0, 0, 0.5], ["C", "9e", 0.4515, 0, 0.5], ["O", "9e", 0.588, 0, 0.5], ["O", "9e", 0.8648, 0, 0.5], ["O", "18f", 0.0123, 0.2118, 0.1899]], "relaxed_in": "r²SCAN+U (U = 2.4 eV on Ni)", "starting_structure": "a calculated one from the Alexandria database"}, "ground_state": {"method": "r²SCAN+U", "program": "dft", "energy_above_hull_meV_per_atom": 37, "magnetic_order": "ferrimagnetic", "kind_of_order_is_decided_in_this_method": false}, "notes_on_the_results": {"notes": ["The zone's boundary is listed only where a wave doubles the cell. The softest mode there has 44% of its kinetic energy on Sr, 33% on O and 20% on Ni. Sr moves furthest.", "The remaining notes are on the crystal's structure and ground state.", "The magnetic order is undecided, since the lowest states are too close to rank with confidence.", "The gap depends on the order: in r²SCAN+U and on the same k-points, another state, with opposed spins and no net moment, has a gap that is 0.06 eV wider."]}, "run_times": {"this_property": ["r²SCAN+U single point (20 atoms, 4×4×4 k-mesh, spin-polarised): 51 s on 4 vCPUs (AMD EPYC).", "r²SCAN+U single point, 281 runs (spin-polarised): from 11 s (20 atoms, 4×4×4 k-mesh) to 1.7 min (40 atoms, 32 k-points) on 16 vCPUs, summing to 2.5 h.", "PBEsol+U single point (20 atoms, 54 k-points, spin-polarised): 29 s on 4 vCPUs (Intel Xeon).", "PBEsol+U single point (20 atoms, 200 k-points, spin-polarised): 20 s on 16 vCPUs (AMD EPYC).", "PBEsol+U relaxation (20 atoms, 54 k-points, spin-polarised, 6 steps): 18 s on 16 vCPUs (AMD EPYC).", "PBEsol+U single point with band energies, 3 runs (20 atoms, 200 k-points, spin-polarised): from 21 s (bands at 11 k-points) to 28 s (bands at 43 k-points) on 16 vCPUs (AMD EPYC), summing to 73 s.", "PBEsol+U DFPT permittivity and Born charges with their ground state (20 atoms, 48 k-points, further k-points of its own for the field's response, spin-polarised): 36 s on 16 vCPUs (AMD EPYC).", "phonopy, phonon spectrum and thermal properties from given force constants (20 atoms): 6 s on 4 vCPUs (AMD EPYC).", "phonopy, phonon density of states from given force constants (20 atoms): 4 s on 4 vCPUs (AMD EPYC).", "phonopy, phonon dispersion from given force constants (20 atoms): 2 s on 4 vCPUs (AMD EPYC).", "Together these used 41 vCPU-hours."]}}